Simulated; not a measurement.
{"title": "The residual resistivity of TaN (rock salt) with Cl on sites of N, 2.9 for each 100 of all its sites, which is 6% of its N sites", "composition, at.%": {"Ta": 50.0, "N": 47.1, "Cl": 2.9}, "the perfect crystal": "TaN (rock salt), Fm-3m (225)", "series": ["The residual resistivity of TaN (rock salt) with Cl on sites of N", "The residual resistivity of TaN (rock salt) with defects, about 3 for each 100 of all the crystal's sites", "The residual resistivity of nitrides with Cl on sites of N, about 3 for each 100 of all the crystal's sites"], "method": "The Kubo–Greenwood formula, summed by our own script on the levels and velocities of plane-wave PAW DFT in VASP 6.6.1, in r²SCAN, PBEsol and LDA, all on structures that PBEsol relaxed at 520 eV on 2×2×2 k-points. Each method has one self-consistent run on each cell, on 8 other inequivalent k-points, at 400 eV, with a Gaussian smearing of 0.1 eV and the PBE PAW datasets N, Cl and Ta. The runs have no spin, and no moments were tried. A periodic cell conducts perfectly by itself, so each one's conductivity, as a mean over directions, was summed with an added scattering rate η of 0.1 to 0.5 eV (a Lorentzian's half width), and fitted to 1/(ρ + aη) + cη. The result is the cells' mean ρ, and the extrapolation is our own. The atoms are at rest, so it leaves out phonons, as well as grain boundaries, surfaces, spin–orbit coupling and localisation beyond the cell.", "structures found by": "Three supercells of different shapes each had 104 Ta and 104 N sites. In each, 6 random N atoms were replaced by Cl. Each cell was shaken and relaxed on the learned potential PET-MAD, and PBEsol then relaxed its atoms and its cell. The disorder is frozen in, and wasn't annealed. We didn't calculate whether the crystal would hold so much, or would hold it in this form, so a real film may instead have other defects, clusters or a second phase.", "our tests": "We compared about 680 of our results with about 3 defects for each 100 sites, in PBEsol, with the dilute limit by another method and program, which they needn't match exactly. In hosts with ample carriers, about 530 defects with no spin gave a median of 0.99 times that limit, with four fifths between 0.78 and 1.22 times, and all between 0.3 and 2.5. Another 70 weak scatterers, whose limit is under 5 µΩ·cm, gave 0.8 to 2.3 times, and 34 that were run with spin 0.2 to 1.9. In semimetals and other hosts with few carriers, 46 gave 0.1 to 3.3 times. That leaves out the cases that we call unresolved and ten whose guests lay in another place, and no larger amount was compared. The functionals share these errors, so their spread is no bound on them.", "lab check": "This method narrowly passed its lab check on crystals. r²SCAN (or PBEsol, for three with moments) was off by a factor of 1.32 on average, where our limit for passing is 1.35, against the measured residual resistivities of 21 crystals with 2 to 26% of vacancies or solutes. It gave 0.6 to 1.3 times the measured value, but 3.5 times for one nitride whose perfect crystal is unstable. It put in the right order all ten pairs that differ only in amount, and whose measured values differ by over 20%. None had interstitials or exchanged atoms, and none was of NiAl, TiN, Ru, Mo, Rh or Ir.", "doubts": ["Some of these results are doubtful; see the notes after them."], "the methods' range, as % of their mean": 10, "each element's rough share of the states at the Fermi level within the atoms' spheres, in r²SCAN, %": {"Ta": 88, "N": 11, "Cl": 0}, "the first cell": {"vectors, Å": [[11.011, 6.626, 0.05], [-6.615, 8.798, -6.719], [-4.358, 6.632, 11.192]], "atoms, Å": [["N", -2.25, 4.52, -0.19], ["N", -4.4, 10.91, -4.57], ["N", 4.42, 4.41, 2.08], ["N", 6.65, 6.53, 2.07], ["N", 8.77, 8.89, 2.15], ["N", 0.02, 4.45, 2.15], ["N", 2.2, 11.06, -2.07], ["N", 4.21, 13.22, -2.03], ["N", -0.19, 6.54, -0.2], ["N", 2.3, 8.83, -0.08], ["N", 4.35, 10.94, -0.05], ["N", -4.43, 6.69, -0.18], ["N", 2.2, 6.59, 2.21], ["N", 4.33, 8.92, 2.38], ["N", 6.69, 10.97, 2.41], ["N", -2.11, 6.62, 2.47], ["N", -4.25, 13.33, -2.1], ["N", 4.69, 6.68, 4.63], ["N", 6.63, 8.76, 4.5], ["N", -2.15, 11.25, -2.04], ["N", 0.01, 13.27, -2.03], ["N", 2.08, 15.33, -1.71], ["N", -6.51, 10.76, -2.16], ["N", -2.18, 8.84, -0.13], ["N", -0.04, 10.85, -0.15], ["N", 2.16, 13.22, -0.12], ["N", 4.58, 15.37, -0.05], ["N", -4.42, 11.03, -0.12], ["N", -0.02, 8.83, 2.41], ["N", 2.28, 11.04, 2.42], ["N", 4.43, 13.32, 2.45], ["N", -4.41, 8.78, 2.47], ["N", 2.08, 8.65, 4.36], ["N", 4.23, 11.05, 4.37], ["N", -4.35, 6.52, 4.35], ["N", 2.02, 6.64, 6.55], ["N", 4.52, 8.78, 6.87], ["N", 6.71, 11.27, 6.85], ["N", -2.19, 6.56, 6.66], ["N", -2.16, 13.25, -0.12], ["N", 2.18, 17.65, -0.09], ["N", -6.58, 13.18, -0.21], ["N", -2.12, 11.05, 2.44], ["N", 0.04, 13.31, 2.34], ["N", 2.16, 15.34, 2.45], ["N", -6.5, 11.09, 2.36], ["N", -2.24, 9.09, 4.39], ["N", 0.01, 11.22, 4.38], ["N", 4.39, 15.35, 4.49], ["N", -4.43, 11.04, 4.4], ["N", 0.07, 8.78, 6.88], ["N", 2.26, 11.08, 6.8], ["N", 4.37, 13.25, 6.83], ["N", -4.34, 8.97, 6.91], ["N", -6.49, 15.49, 2.44], ["N", 2.21, 8.75, 8.8], ["N", 4.36, 10.93, 8.81], ["N", -4.28, 6.69, 8.84], ["N", -4.41, 13.17, 2.39], ["N", -2.11, 15.41, 2.15], ["N", 0.04, 17.66, 2.16], ["N", -8.84, 13.18, 2.4], ["N", -2.43, 13.35, 4.35], ["N", 0.13, 15.44, 4.79], ["N", 2.15, 17.87, 4.45], ["N", -6.65, 13.17, 4.26], ["N", -2.12, 10.99, 6.93], ["N", 0.04, 13.21, 6.7], ["N", 2.26, 15.37, 6.75], ["N", -6.53, 11.1, 6.84], ["N", -2.22, 8.8, 8.88], ["N", 0.0, 11.11, 8.83], ["N", 2.38, 13.1, 9.16], ["N", 4.38, 15.22, 8.91], ["N", -0.03, 4.5, -2.33], ["N", -6.52, 17.57, 4.63], ["N", 6.66, 4.49, 0.11], ["N", 8.76, 6.66, 0.02], ["N", 0.14, 2.12, 0.14], ["N", -4.36, 15.49, 4.47], ["N", -2.21, 17.69, 4.65], ["N", 0.05, 19.79, 4.64], ["N", -8.79, 15.58, 4.28], ["N", -4.44, 13.28, 6.87], ["N", -2.16, 15.41, 6.6], ["N", 0.03, 17.59, 6.63], ["N", -4.36, 6.55, -4.38], ["N", 2.41, 6.59, -2.29], ["N", 4.37, 8.89, -2.01], ["N", 6.64, 10.83, -2.17], ["N", 2.27, 4.49, 0.17], ["N", 4.32, 6.52, 0.03], ["N", 6.74, 8.93, 0.02], ["N", -2.24, 8.76, -4.34], ["N", 0.03, 11.0, -4.68], ["N", 2.22, 13.17, -4.63], ["N", 4.46, 15.4, -4.52], ["N", 0.16, 8.87, -2.13], ["Cl", -4.36, 8.74, -2.23], ["Cl", -2.16, 4.44, 4.47], ["Cl", 0.04, 6.56, 4.45], ["Cl", 0.01, 15.45, 0.11], ["Cl", 2.16, 13.26, 4.55], ["Cl", -2.24, 6.64, -2.25], ["Ta", 6.52, 8.72, -2.17], ["Ta", 6.63, 13.2, 11.14], ["Ta", 2.3, 2.35, -0.11], ["Ta", 4.48, 4.33, -0.13], ["Ta", 6.52, 6.75, 0.0], ["Ta", 8.95, 8.86, -0.04], ["Ta", 0.0, 8.82, -4.41], ["Ta", 2.2, 10.95, -4.34], ["Ta", 4.42, 13.16, -4.32], ["Ta", -2.14, 4.05, -2.23], ["Ta", 0.34, 6.7, -2.21], ["Ta", 2.25, 8.85, -2.35], ["Ta", 4.34, 11.04, -2.29], ["Ta", 0.05, 4.33, -0.1], ["Ta", 2.12, 6.64, -0.03], ["Ta", 4.51, 8.73, 0.16], ["Ta", 6.54, 11.09, 0.14], ["Ta", -0.03, 2.2, 2.31], ["Ta", 2.22, 4.36, 2.33], ["Ta", 4.43, 6.65, 2.25], ["Ta", 6.53, 8.78, 2.23], ["Ta", -4.38, 8.69, -4.83], ["Ta", -2.17, 11.0, -4.36], ["Ta", 0.0, 13.13, -4.39], ["Ta", 2.26, 15.38, -4.54], ["Ta", 6.23, 12.86, -2.25], ["Ta", -1.85, 9.22, -2.31], ["Ta", 0.05, 11.1, -2.36], ["Ta", 2.12, 13.29, -2.4], ["Ta", 4.06, 15.32, -2.38], ["Ta", -2.32, 6.7, 0.31], ["Ta", 0.07, 8.73, 0.11], ["Ta", 2.16, 11.01, 0.15], ["Ta", 4.39, 13.17, 0.19], ["Ta", -2.17, 4.46, 1.9], ["Ta", 0.04, 6.68, 1.9], ["Ta", 2.15, 8.84, 2.15], ["Ta", 4.48, 11.12, 2.18], ["Ta", 0.31, 4.05, 4.3], ["Ta", 2.57, 6.62, 4.35], ["Ta", 4.39, 8.8, 4.6], ["Ta", 6.35, 10.96, 4.63], ["Ta", -4.29, 11.24, -2.37], ["Ta", -2.07, 13.33, -2.41], ["Ta", 0.14, 15.39, -2.61], ["Ta", 2.25, 17.3, -2.41], ["Ta", -4.37, 8.87, 0.36], ["Ta", -2.25, 11.05, 0.17], ["Ta", 0.0, 12.9, 0.18], ["Ta", 2.53, 15.47, 0.3], ["Ta", -4.35, 6.55, 2.15], ["Ta", -2.17, 8.88, 2.19], ["Ta", 0.08, 11.04, 2.19], ["Ta", 2.26, 13.18, 2.01], ["Ta", 4.4, 15.51, 2.31], ["Ta", -2.43, 7.05, 4.62], ["Ta", -0.09, 9.11, 4.7], ["Ta", 2.14, 10.71, 4.61], ["Ta", 4.67, 13.18, 4.66], ["Ta", -8.7, 13.19, 0.31], ["Ta", -0.04, 6.56, 7.05], ["Ta", 2.29, 8.83, 6.62], ["Ta", 4.46, 11.03, 6.63], ["Ta", -6.62, 10.97, 0.12], ["Ta", -4.39, 13.25, 0.13], ["Ta", -2.5, 15.4, 0.05], ["Ta", 0.03, 17.99, -0.06], ["Ta", -4.3, 11.01, 2.17], ["Ta", -2.2, 13.23, 2.14], ["Ta", -0.01, 15.51, 2.66], ["Ta", 2.29, 17.59, 2.22], ["Ta", -4.45, 8.87, 4.66], ["Ta", -2.24, 11.19, 4.67], ["Ta", -0.36, 13.33, 4.54], ["Ta", 2.29, 15.8, 4.61], ["Ta", -4.4, 6.78, 6.66], ["Ta", -2.15, 8.83, 6.69], ["Ta", 0.05, 11.01, 6.64], ["Ta", 2.16, 13.27, 7.14], ["Ta", 4.48, 15.48, 6.71], ["Ta", -2.09, 6.59, 8.88], ["Ta", -0.01, 8.91, 9.09], ["Ta", 2.18, 10.91, 9.07], ["Ta", 4.57, 13.07, 9.05], ["Ta", -6.6, 13.26, 2.12], ["Ta", -4.34, 15.38, 2.17], ["Ta", -2.19, 17.59, 2.36], ["Ta", -0.06, 19.88, 2.39], ["Ta", -6.65, 11.0, 4.59], ["Ta", -4.51, 13.28, 4.62], ["Ta", -2.13, 15.52, 4.43], ["Ta", -0.04, 17.62, 4.42], ["Ta", -4.3, 11.12, 6.64], ["Ta", -2.19, 13.19, 6.64], ["Ta", 0.05, 15.41, 6.94], ["Ta", 2.25, 17.61, 6.71], ["Ta", -4.43, 8.88, 9.1], ["Ta", -2.18, 11.02, 9.11], ["Ta", 0.15, 13.31, 8.98], ["Ta", -8.79, 13.36, 4.54], ["Ta", -6.59, 15.39, 4.59], ["Ta", -4.38, 17.72, 4.31], ["Ta", -2.12, 19.86, 4.34], ["Ta", -6.56, 13.25, 6.39]]}, "notes_on_the_results": {"doubts": ["The perfect crystal should give zero, but gives 15 µΩ·cm in r²SCAN, 14 µΩ·cm in PBEsol and 13 µΩ·cm in LDA, as the fit can take low transitions between a crystal's own bands for scattering, and a distorted host may truly scatter. This value may be too high by about as much.", "Even with no defects, the shaken crystal's atoms ended 0.14 Å (rms) from the sites that another functional gave, so the host is unstable, or its structure depends on the functional. Its own distortion is in these values and in the perfect crystal's.", "In a test in PBEsol, a small cell of this perfect crystal distorted by itself, so part of the value may come from the host's own distortion. "]}, "run_times": ["relaxations with the learned potential PET-MAD, and not DFT, 4 runs (208 atoms): 60 to 127 s each on 4 vCPUs (AMD EPYC, Intel Xeon).", "PBEsol relaxation, in VASP, 9 runs (208 atoms): 1,485 to 4,899 s each on 32 vCPUs (AMD EPYC, Intel Xeon).", "r²SCAN single point with optical matrix elements, in VASP, 6 runs (208 atoms): 1,016 to 2,274 s each on 32 vCPUs (AMD EPYC, Intel Xeon).", "PBEsol single point with optical matrix elements, in VASP, 6 runs (208 atoms): 845 to 1,244 s each on 32 vCPUs (AMD EPYC, Intel Xeon).", "LDA single point with optical matrix elements, in VASP, 6 runs (208 atoms): 778 to 1,895 s each on 32 vCPUs (AMD EPYC, Intel Xeon)."]}